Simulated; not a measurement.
{"formula": "Cr4SnSe8", "space_group": "F-43m", "property": "magnetic ordering temperature, exchange couplings and magnons", "method": {"name": "r²SCAN linear response, with a classical Monte Carlo", "program": "The DFT code and UppASD 6.0.2"}, "notes": ["These values belong to the calculated collinear order, which may well not be the real one, and another order would have others.", "The spins are turned slightly, with all the electrons free to relax, and the energy is mapped on E = −Σ J e·e over pairs of unit vectors, so a positive J favours parallel spins.", "The model leaves out anisotropy, which can hold a collinear order against a small gain.", "The Curie–Weiss temperature is much rougher than an ordering temperature, and can have the wrong sign where couplings compete.", "A coupling's neighbours are the number of such pairs that an atom of its first site has, on average.", "An element's sites are numbered as they come in the structure.", "The values leave out spin–orbit coupling.", "The remaining notes are on the crystal's structure and ground state.", "Without a U, r²SCAN can turn an insulating sulfide or selenide with moments into a metal, as r²SCAN did GaV₄S₈ in our tests, though most such metals had no gap in HSE06 either.", "r²SCAN can give a metal moments that are too large, or that the real one lacks, and can choose the wrong order."], "caution": "Some of these results are doubtful; see the notes after them.", "structure": {"cell": {"a": 10.675}, "sites": [["Cr", "16e", 0.3836, 0.3836, 0.3836], ["Sn", "4a", 0, 0, 0], ["Se", "16e", 0.1392, 0.1392, 0.1392], ["Se", "16e", 0.6156, 0.6156, 0.6156]], "relaxed_in": "r²SCAN", "starting_structure": "a calculated one, made by putting other elements into a structure from the Materials Project or the Crystallography Open Database and relaxing it with the learned potential PET-OMat"}, "values": {"curie_temperature_K": null, "mean_field_temperature_K": null, "curie_weiss_temperature_K": 285, "model_keeps_the_order": false, "magnon_bandwidth_meV": null, "mean_spins_with_what_they_induce_μB": {"Cr": 2.98}, "chief_couplings": [{"pair": "Cr–Cr", "distance_Å": 3.51, "neighbours": 3, "J_meV": 24.1}, {"pair": "Cr–Cr", "distance_Å": 4.03, "neighbours": 3, "J_meV": 7.0}, {"pair": "Cr–Cr", "distance_Å": 6.54, "neighbours": 12, "J_meV": -0.21}, {"pair": "Cr–Cr", "distance_Å": 7.55, "neighbours": 6, "J_meV": -1.5}, {"pair": "Cr–Cr", "distance_Å": 7.55, "neighbours": 6, "J_meV": -0.8}, {"pair": "Cr–Cr", "distance_Å": 8.56, "neighbours": 6, "J_meV": -0.7}]}, "ground_state": {"method": "r²SCAN", "program": "dft", "energy_above_hull_meV_per_atom": 5, "magnetic_order": "ferromagnetic", "kind_of_order_is_decided_in_this_method": false}, "notes_on_the_results": {"notes": ["In this calculation it is a metal. The moment on Se2 (0.11 μB) counts as induced, and not as a spin. Induced moments are by Hirshfeld's partitioning.", "All of one atom's couplings add up to: Cr +73.7 meV. The model fades them out between 12 and 24 Å, and each sum is of the faded ones, though the chief couplings are given whole.", "Cooled in UppASD, the model ends in a spiral or canted state, 2.6 meV per spin below this order. That gain is 6.5% of the cooled state's energy. In that state the Cr–Cr pairs at 4.03 Å that are parallel in this order have a mean cosine of +0.16, and the Cr–Cr pairs at 7.55 Å that are parallel in this order have a mean cosine of 0.00.", "In a classical Monte Carlo (UppASD) the cooled state orders at 52 K, against 306 K in mean field. Since that state isn't the collinear order that was calculated, neither of its temperatures is given as a value. Couplings from small turns may not hold so far from the calculated order, so they suggest only that turning some spins would lower it.", "The response is on a k-mesh of 343 points, with a smearing of 0.1 eV.", "A metal's distant couplings converge slowly. In our test on 142 metals of up to 16 atoms, by the force theorem, a k-mesh 1.5 times as fine, with the couplings faded out by 36 Å, changed the mean-field temperature by a median 1%. It changed those stiffnesses and magnon speeds that we would give as values by a median 3%, and one in ten by over 14%, and it reversed the order's stability against small turns in 9 of the metals.", "The remaining notes are on the crystal's structure and ground state.", "The magnetic order is undecided, since the lowest states are too close to rank with confidence."]}, "run_times": {"this_property": ["r²SCAN single point (13 atoms, 4×4×4 k-mesh, spin-polarised, light settings): 16 s on 4 vCPUs (AMD EPYC).", "r²SCAN single point with exchange couplings (13 atoms, 7×7×7 k-mesh, spin-polarised): 12 min on 16 vCPUs (Intel Xeon).", "UppASD, classical Heisenberg Monte Carlo temperature scan with the model's ground state (4 spins and 1,528 couplings per cell, supercells of some thousands of spins): 5.5 min on 2 vCPUs (AMD EPYC).", "Together these used 3.3 vCPU-hours."]}}